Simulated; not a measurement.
{"fragment": "Ir(CH3NC(CH2)NCH3)(CO)2", "formula": "IrC6H8N2O2", "face": "IrSi(011)", "about": "Part of a network of reactions for the thermal atomic layer deposition of IrSi on itself. The slab was cut from the crystal at rev-vdW-DF2's lattice (a = 5.556, b = 3.295, c = 6.265 Å), and is 7.4 Å thick, with its lowest 50% of atoms held and Si outermost. In rev-vdW-DF2 it had the lowest surface energy, by only 1 to 3%, of 38 endings of 9 low-index faces that aren't polar, each in its smallest cell, at chemical potentials midway between those of the film's equilibria with its two neighbouring solids. In rev-vdW-DF2's tests of this slab with Cl, CO and an adatom, a finer k-mesh than the energies' moved an energy of adsorption by up to 0.03 eV (1.6%), and more held layers by 0.07 eV (4.1%), where the percentages are of those energies' mean size.", "method": "Plane-wave PAW DFT. rev-vdW-DF2 made the structures and vibrations, from starts that learned potentials proposed, and r²SCAN+rVV10, optB88-vdW and RPBE are single points on those structures. optB88-vdW is close kin to rev-vdW-DF2, so their agreement shows little, and RPBE has no dispersion, so it binds large fragments too weakly. A star marks what is adsorbed. Each fragment is alone in its cell on a clean face, where a film that grows is crowded and rough. Energies are electronic, with no zero-point energy unless they say so. The slab is Ir48Si48, with its lowest 48 atoms held, in a cell of 1.57 nm² by 25 Å, with a dipole correction. Its k-mesh is 2×2 shifted for structures and 2×2 shifted for energies, which are extrapolated from a Gaussian smearing of 0.2 eV. Each energy had a search for lower electronic states. rev-vdW-DF2's also tested for a magnet, and the other methods have spin only where it found one. Free molecules and solids were relaxed in rev-vdW-DF2 too, in cells and meshes of their own, and each method has one cutoff for them and the slab. Atoms count as bonded within 1.22 times the sum of their covalent radii plus 0.1 Å, and hollows of different stacking aren't told apart. Wavenumbers are with the slab held still, so by the reduced mass the stretch of a bond to one of its atoms is too low, by up to about half where that atom is much the lighter.", "search": "The learned potential PET-MAD relaxed 112 starts, which were made by docking it at random sites. It then tried 96 changes to the lowest. Another learned potential relaxed 144 more starts. DFT relaxed 4 of the proposed structures.", "known_errors": ["Against 9 binding energies of H, O and small molecules on Ru, Rh and Ir, derived from measurements, the mean absolute error was 0.33 eV (29% of the mean size) in rev-vdW-DF2, 0.49 (43%) in r²SCAN+rVV10, 0.33 (29%) in optB88-vdW and 0.29 (25%) in RPBE. In rev-vdW-DF2, all of them were too strong. RPBE's error is mostly that of NH₃ and two alkanes, which it binds too weakly or not at all. In rev-vdW-DF2, 7 differences between them of over 0.2 eV (0.61 on average) were 25% off, and 100% had the right sign. So rev-vdW-DF2 missed our pass mark (0.2 eV and 25%, with differences under 50% off and 85% right in sign). Trends between faces are barely tested. No measured case had a halogen, a precursor or a large ligand, or was on Mo or a compound.", "In all 26 whole reactions that were checked against tabulated enthalpies (of metal halides, carbonyls and RuO₄), all four methods put the way from the gaseous precursor to the film too far uphill, by a mean 1.6 to 1.9 eV a molecule (47% to 57% of the mean size). Their spread doesn't show this error, and how it's shared among the steps is unknown.", "A random 75 early fragments were searched again, about three times as hard and from another seed. In rev-vdW-DF2 that found a state over 0.1 eV lower (3% of a mean formation energy) in 6 of them, by at most 0.8 eV. The larger ones among them had had about 50 to 65 starts on PET-MAD, where later ones have 112."], "first_starts_that_became_something_else_on_PET-MAD": {"Ir(CH3NC(CH2)NCH3)(CO)* + CO*": 2, "Ir(CO)2* + CH3NC(CH2)NCH3*": 2}, "formation_energy_eV": {"reaction": "Ir(solid) + 6 CH4(g) + 2 NH3(g) + 2 H2O(g) → Ir(CH3NC(CH2)NCH3)(CO)2* + 13 H2(g)", "rev-vdW-DF2": 6.01, "r²SCAN+rVV10": 6.69, "optB88-vdW": 5.8, "RPBE": 8.81, "range": "3.01 eV, 44% of their mean size (0.89 eV without RPBE)", "signs": "agree"}, "in_rev-vdW-DF2": {"bonded": "Ir to 3 Ir and 2 Si; C to 1 Si; N to 1 Si; C to 1 Ir", "bonds_to_the_slab_Å": {"Ir1–Si(s)": [2.42, 2.84], "Ir1–Ir(s)": [2.84, 2.86, 3.02], "C2–Si(s)": [2.01], "N6–Si(s)": [1.8], "C16–Ir(s)": [2.03]}, "own_bonds_Å": {"C2–C5": 1.48, "C5–N6": 1.4, "N6–C7": 1.47, "Ir1–N11": 2.14, "C5–N11": 1.33, "N11–C12": 1.47, "Ir1–C16": 2.04, "C16–O17": 1.19, "Ir1–C18": 1.85, "C18–O19": 1.16}, "bader_charge_e": -1.38, "bader_charges_e": {"Ir1": 0.24, "C2": -0.53, "C5": 0.92, "N6": -1.36, "C7": 0.32, "N11": -1.05, "C12": 0.31, "C16": 0.81, "O17": -1.11, "C18": 0.96, "O19": -1.1}, "work_function_eV": {"clean": 4.95, "with_it": 4.68}, "d_band_centre_of_the_bonded_atoms_when_clean_eV": -2.12, "largest_move_of_a_slab_atom_Å": 0.33, "poses_and_their_eV_above_it_on_the_structures_mesh": [["Ir to 3 Ir and 2 Si; C to 1 Si; N to 1 Si; C to 1 Ir", 0.0], ["Ir to 2 Ir and 1 Si; C to 1 Si; N to 1 Si; C to 1 Ir; O to 1 Si", 0.06], ["Ir to 3 Ir and 2 Si; C to 1 Si; N to 1 Si; C to 1 Ir", 0.06], ["Ir to 2 Ir and 1 Si; C to 1 Si; N to 1 Si; C to 1 Ir and 1 Si; O to 1 Si", 0.56]], "structure_Å": "Ir1 0.00 0.00 1.21; C2 4.17 1.04 2.16; H3 5.10 0.52 2.39; H4 4.11 1.98 2.73; C5 2.98 0.16 2.18; N6 3.16 -1.21 1.94; C7 4.19 -1.88 2.75; H8 4.06 -1.63 3.82; H9 5.22 -1.64 2.44; H10 4.05 -2.96 2.63; N11 1.76 0.70 2.21; C12 1.67 2.12 2.57; H13 2.22 2.31 3.50; H14 2.07 2.77 1.77; H15 0.62 2.39 2.71; C16 0.22 -2.01 1.46; O17 0.06 -2.76 2.37; C18 -1.05 0.24 2.72; O19 -1.70 0.35 3.67; Si(s) 0.02 -0.01 -1.63; Ir(s) 0.72 -2.15 -0.50; Ir(s) 2.25 0.38 -0.77; Ir(s) -1.87 -1.16 -0.62; Si(s) -1.72 1.23 0.03; Si(s) 4.29 1.46 0.20; Si(s) 3.06 -1.70 0.21"}, "run_times": ["a search for a fragment's poses with the learned potential PET-MAD (115 atoms): 1,034 s on 16 vCPUs (Intel Xeon).", "relaxations with a learned potential, and not DFT (115 atoms): 32 s on one shared H100.", "rev-vdW-DF2 relaxation of a slab, 5 runs (96 to 115 atoms): 55 to 1,840 s each on 16 vCPUs (AMD EPYC, Intel Xeon).", "rev-vdW-DF2 single point on a slab, with a search for lower electronic states, 4 runs (96 to 115 atoms): 29 to 643 s each on 16 vCPUs (AMD EPYC).", "r²SCAN+rVV10 single point on a slab, with a search for lower electronic states, 2 runs (96 to 115 atoms): 116 to 166 s each on 16 vCPUs (AMD EPYC).", "optB88-vdW single point on a slab, with a search for lower electronic states, 2 runs (96 to 115 atoms): 31 to 305 s each on 16 vCPUs (AMD EPYC, Intel Xeon).", "RPBE single point on a slab, with a search for lower electronic states, 2 runs (96 to 115 atoms): 21 to 44 s each on 16 vCPUs (AMD EPYC, Intel Xeon).", "rev-vdW-DF2 force constants of an adsorbate by finite differences in the DFT code, 4 runs (115 atoms): 805 to 2,385 s each on 16 vCPUs (Intel Xeon)."]}